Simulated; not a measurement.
{"formula": "Hf3VGa2N2", "space_group": "P3m1", "property": "magnetic moments under pressure", "method": {"name": "r²SCAN, from cells of slightly less and more volume with the shape and atoms relaxed, at 0 K", "program": "dft", "known_error": "In our tests of r²SCAN on three strongly magnetic metals, the net moment's fall with pressure was within 12% of the measured one in two of them, but three times too small in YFe₂, and in 29 crystals whose d ln m/d ln V was 1 or more, another meta-GGA found no magnetic order in half, and typically differed by a factor of two in the rest."}, "notes": ["The values leave out spin–orbit coupling.", "The remaining notes are on the crystal's structure and ground state.", "A non-collinear magnetic order, of which none was calculated, may be lower.", "r²SCAN can give a metal moments that are too large, or that the real one lacks, and can choose the wrong order."], "structure": {"cell": {"a": 3.165, "c": 13.48}, "sites": [["Hf", "1a", 0, 0, 0], ["Hf", "1a", 0, 0, 0.3285], ["Hf", "1b", "1/3", "2/3", 0.5185], ["V", "1b", "1/3", "2/3", 0.8325], ["Ga", "1a", 0, 0, 0.6834], ["Ga", "1b", "1/3", "2/3", 0.165], ["N", "1c", "2/3", "1/3", 0.4237], ["N", "1c", "2/3", "1/3", 0.9068]], "relaxed_in": "r²SCAN", "starting_structure": "a calculated one from the Open Quantum Materials Database"}, "values": {"log_moment_slope_with_log_volume": 1.93, "hydrostatic_bulk_modulus_GPa": 164}, "ground_state": {"method": "r²SCAN", "program": "dft", "energy_above_hull_meV_per_atom": 110, "magnetic_order": "antiferromagnetic"}, "notes_on_the_results": {"notes": ["With 2% less and more volume (steps of 0.02 in ln V), and the shape and atoms relaxed, in the same magnetic order, the pressure changes by +3.42 and −3.12 GPa, which is a bulk modulus of 164 GPa. Each 1% of volume changes a by 0.33% and c by 0.35%.", "The integral of the spin density's size, which is 0.26 μB per atom, changes by −3.86% when squeezed and by +3.85% when stretched, so d ln m/d ln V is 1.93."]}, "run_times": {"this_property": ["r²SCAN relaxation in a fixed cell, 5 runs (16 atoms, 512 k-points, spin-polarised): from 36 s (1 step) to 85 s (3 steps) on 16 vCPUs (Intel Xeon), summing to 5.4 min."]}}